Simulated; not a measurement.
{"fragment": "H2", "formula": "H2", "covered_by": "N*, 6 in the cell, or 5.8 a nm²", "face": "Ir(111)", "about": "Part of a network of reactions for the thermal atomic layer deposition of Ir on itself. The slab was cut from the crystal at rev-vdW-DF2's lattice (a = 3.859 Å), and is 11.1 Å thick, with its lowest 67% of atoms held. In rev-vdW-DF2's tests of this slab with Cl, CO and an adatom, a finer k-mesh than the energies' moved an energy of adsorption by up to 0.02 eV (1.0%), a wider cell (where the site was the same) by 0.05 eV (2.3%), and more held layers by 0.06 eV (2.9%), where the percentages are of those energies' mean size.", "method": "Plane-wave PAW DFT in our DFT code. rev-vdW-DF2 made the structures and vibrations, from starts that learned potentials proposed, and r²SCAN+rVV10, optB88-vdW and RPBE are single points on those structures. optB88-vdW is close kin to rev-vdW-DF2, so their agreement shows little. RPBE has no dispersion, so it binds large fragments too weakly, to the slab and to each other. A star marks what is adsorbed. Energies are electronic, with no zero-point energy unless they say so. PET-MAD ran with D3 dispersion. The slab is Ir96, with its lowest 64 atoms held, in a cell of 1.03 nm² by 30 Å, with a dipole correction. Its k-mesh is 2×2 shifted for structures and 3×3 shifted for energies, which are extrapolated from a Gaussian smearing of 0.2 eV. Each energy had a search for lower electronic states. rev-vdW-DF2's also tested for a magnet, and the other methods have spin only where it found one. In a bond or a structure the slab's atoms are marked (s) and the layer's (l), and z is from the slab's highest atom under the layer alone. Atoms count as bonded within 1.22 times the sum of their covalent radii plus 0.1 Å, and hollows of different stacking aren't told apart. Wavenumbers are with the slab held still, so by the reduced mass the stretch of a bond to one of its atoms is too low, by up to about half where that atom is much the lighter. The layer is held still too, so the stretch of a heavy atom's bond to one of its light atoms can be several times too low. The layer's copies are spectators, and whatever the equation names is added to them. Every structure has that same count, which stay whole on the slab but are arranged anew, and its energy is taken against the layer alone, as its own search arranged it, which needn't be the lowest way. What is added can squeeze the spectators into the rest of a small cell, which can cost more than on a wide face at this coverage. Only a metal atom that is added, bare or in a complex, may bond to spectators, and not if one of its ligands is their like. Any other bond to one counts as another species, and so as another step. Whether such a layer would form, or last at a process's temperature, isn't tested here.", "the_layer_alone_in_rev-vdW-DF2": {"copies_by_their_bonds": {"N to 3 Ir": 6}}, "known_errors": ["Against 9 binding energies of H, O and small molecules on Ru, Rh and Ir, derived from measurements, the mean absolute error was 0.33 eV (29% of the mean size) in rev-vdW-DF2, 0.49 (43%) in r²SCAN+rVV10, 0.33 (29%) in optB88-vdW and 0.29 (25%) in RPBE. In rev-vdW-DF2, all of them were too strong. RPBE's error is mostly that of NH₃ and two alkanes, which it binds too weakly or not at all. In rev-vdW-DF2, 7 differences between them of over 0.2 eV (0.61 on average) were 25% off, and 100% had the right sign. So rev-vdW-DF2 missed our pass mark (0.2 eV and 25%, with differences under 50% off and 85% right in sign). Trends between faces are barely tested. No measured case had a halogen, a precursor or a large ligand, or was on Mo or a compound.", "That check is of clean faces. Among spectators only two values were checked, water's binding among O on Ru and CO's barrier to burning among O on Rh (with 0.44 of a layer, against the measured 0.5), and the mean absolute error was 0.18 eV (20% of the mean size) in rev-vdW-DF2, 0.33 (37%) in r²SCAN+rVV10, 0.18 (21%) in optB88-vdW and 0.27 (30%) in RPBE. These are too few for a pass.", "A lower arrangement may exist. A fragment that is no step's reactant has seldom had such a start.", "Of 161 random states and tops on covered faces, a search twice as long from another seed found one lower by over 0.1 eV for 29 (18%), by 1.12 eV at most, and only a higher one for 25. It found one for 1 of the 2 that had none.", "In 14 random cases with no spin in the narrower cells, VASP's r²SCAN+rVV10 gave the saddles' heights over their two ends within 0.008 eV of this program's on average (1.0% of their mean size), and 0.04 eV at worst."], "search": "The learned potential PET-MAD relaxed 56 starts, and then 48 changes to the lowest. The starts brought the free molecule down onto the layer or into a hole in it, or took its poses from the clean face, so a lower form may lie behind a barrier. Some were set aside, as it left the surface (10 starts); it broke up (1 start). Another learned potential relaxed the lowest again. DFT relaxed 5 of the proposed structures.", "reaction": "H2(g) → H2*", "its_energy_eV": {"covered": {"rev-vdW-DF2": -0.07, "r²SCAN+rVV10": -0.09, "optB88-vdW": -0.09, "RPBE": 0.04, "range": "0.13 eV, of values near zero (0.02 eV without RPBE)", "signs": "differ, but only by RPBE's"}, "clean": {"rev-vdW-DF2": -0.05, "r²SCAN+rVV10": -0.06, "optB88-vdW": -0.06, "RPBE": 0.02}}, "rise_from_the_clean_face_eV": {"rev-vdW-DF2": -0.03, "r²SCAN+rVV10": -0.04, "optB88-vdW": -0.03, "RPBE": 0.02, "range": "0.06 eV, of values near zero (0.01 eV without RPBE)", "signs": "too near zero to tell"}, "in_rev-vdW-DF2": {"bonded": "it lies clear of the slab", "bonded_on_the_clean_face": "no bond to the slab", "bonds_to_the_slab_Å": "none, and the nearest contact is 3.24 Å", "own_bonds_Å": {"H1–H2": 0.75}, "bader_charge_e": 0.0, "bader_charges_e": {"H1": -0.0, "H2": 0.0}, "work_function_eV": {"the_layer_alone": 6.12, "with_it": 6.07}, "wavenumbers_cm-1": "108i 37i 104 127 144 4255", "to_the_nearest_spectators_Å": ["H1–N(l) 3.42", "H2–N(l) 3.58", "H2–N(l) 3.79"], "structure_Å": "H1 0.00 0.00 3.02; H2 0.50 0.56 3.09; N(l) -2.52 -1.23 1.06; N(l) 0.41 3.50 1.07; N(l) 3.04 -1.40 1.06"}, "doubts": ["Some of these results are doubtful; see the notes after them."], "notes_on_the_results": {"doubts": ["H2* has an imaginary mode, of 108i cm⁻¹, so a lower structure may lie near."]}, "run_times": ["a search for a fragment's layers with the learned potential PET-MAD (116 atoms): 1,474 s on 16 vCPUs (AMD EPYC).", "anneals by molecular dynamics, and relaxations with a learned potential, and not DFT (102 atoms): 120 s on one shared H100.", "relaxations with a learned potential, and not DFT, 2 runs (102 to 104 atoms): 1 s each on one shared H100.", "rev-vdW-DF2 relaxation of a slab in our DFT code, 10 runs (102 to 104 atoms): 79 to 375 s each on 16 vCPUs (AMD EPYC, Intel Xeon).", "rev-vdW-DF2 single point on a slab in our DFT code, with a search for lower electronic states, 4 runs (102 to 104 atoms): 42 to 710 s each on 16 vCPUs (AMD EPYC).", "a search for a fragment's poses with the learned potential PET-MAD (98 atoms): 132 s on 16 vCPUs (AMD EPYC).", "a search for a fragment's poses among spectators with the learned potential PET-MAD (104 atoms): 309 s on 16 vCPUs (AMD EPYC).", "r²SCAN+rVV10 single point on a slab in our DFT code, with a search for lower electronic states, 2 runs (102 to 104 atoms): 264 to 360 s each on 16 vCPUs (AMD EPYC, Intel Xeon).", "optB88-vdW single point on a slab in our DFT code, with a search for lower electronic states, 2 runs (102 to 104 atoms): 102 to 148 s each on 16 vCPUs (AMD EPYC, Intel Xeon).", "RPBE single point on a slab in our DFT code, with a search for lower electronic states, 2 runs (102 to 104 atoms): 54 to 93 s each on 16 vCPUs (AMD EPYC).", "rev-vdW-DF2 force constants of an adsorbate by finite differences in our DFT code (104 atoms): 333 s on 16 vCPUs (AMD EPYC)."]}